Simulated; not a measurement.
{"formula": "Na3NpO4", "space_group": "Fmmm", "property": "infrared spectrum", "method": {"name": "r²SCAN, from the harmonic vibrations at Γ and the Born charges, with those charges from Berry phases, and with the electronic permittivity in HSE06", "program": "dft", "known_error": "In our tests of r²SCAN on 200 measured infrared and Raman lines of 41 crystals, half of the frequencies were within 1.6% and nine in ten within 7%, soft ones worst, but no intensity was compared with a measurement; none of those tests was on a magnet."}, "notes": ["In our tests HSE06's electronic permittivity was 5% below the measured one in MnO, and 7 to 25% below PBEsol+U's in four oxides.", "By symmetry, the optical modes are 5Ag + 3B1g + 5B2g + 5B3g, seen in Raman spectra alone; 8B1u + 8B2u + 8B3u, seen in infrared spectra alone; and 3Au, seen in neither.", "Only a few kinds of bond are examined in naming a mode's motion, so it may also stretch others.", "The magnetic order has less symmetry than the atoms, and the modes are averaged over its domains, so any splitting that it causes is left out.", "The lines are at their harmonic, transverse frequencies. Stability away from Γ wasn't calculated. Intensities are areas, averaged over directions and for a mole of the formula as it's written. A relative one has the largest as 100, and is null where symmetry forbids the line. Brackets give the direction of the field that is absorbed. Only the main shares of the kinetic energy are given.", "The values leave out spin–orbit coupling.", "The remaining notes are on the crystal's structure and ground state.", "A partly filled 5f shell has several states in r²SCAN, and a calculation can end in one that is up to 0.1 eV per atom above the lowest, with another gap and another ranking of the magnetic orders.", "The ground state's moments on neptunium are the spins alone, without the orbital moments that spin–orbit coupling brings. The real moments on neptunium, and their order, may be quite different, or they may vanish.", "r²SCAN puts the filled 5f levels of neptunium too high and the empty ones too low, so the real gap may be much wider than r²SCAN's, as it was by 1.5 to 2 eV in our tests of three dioxides.", "With spin–orbit coupling a gap in r²SCAN is usually too narrow, so it needn't be nearer the real one than the gap without.", "r²SCAN can choose the wrong magnetic order, or give one to a crystal that really has none."], "caution": "Some of these results are doubtful; see the notes after them.", "structure": {"cell": {"a": 6.652, "b": 9.512, "c": 13.35}, "sites": [["Na", "8e", 0.25, 0.25, 0], ["Na", "8f", 0.25, 0.25, 0.25], ["Na", "8i", 0, 0, 0.1172], ["Np", "8i", 0, 0, 0.3688], ["O", "8d", 0.25, 0, 0.25], ["O", "8g", 0.2781, 0, 0], ["O", "16m", 0, 0.2071, 0.3724]], "relaxed_in": "r²SCAN", "starting_structure": "a measured one from the Crystallography Open Database"}, "values": {"infrared_active_lines": 24, "strongest_line_cm-1": 587, "its_intensity_km_per_mol": 1150, "total_intensity_km_per_mol": 4831, "highest_polar_longitudinal_frequency_cm-1": 733, "lines": [{"frequency_cm-1": 39, "symmetry": "B2u (∥ b)", "relative_intensity": 8, "raman_active": false, "kinetic_energy": "Na 88%"}, {"frequency_cm-1": 50, "symmetry": "B3g", "relative_intensity": null, "raman_active": true, "kinetic_energy": "Na 78%, Np 18%"}, {"frequency_cm-1": 116, "symmetry": "B2g", "relative_intensity": null, "raman_active": true, "kinetic_energy": "Np 84%"}, {"frequency_cm-1": 123, "symmetry": "B3g", "relative_intensity": null, "raman_active": true, "kinetic_energy": "Np 68%, Na 25%"}, {"frequency_cm-1": 157, "symmetry": "B3u (∥ a)", "relative_intensity": 0, "raman_active": false, "kinetic_energy": "Na 86%"}, {"frequency_cm-1": 163, "symmetry": "Ag", "relative_intensity": null, "raman_active": true, "kinetic_energy": "Np 85%"}, {"frequency_cm-1": 176, "symmetry": "B1u (∥ c)", "relative_intensity": 0, "raman_active": false, "kinetic_energy": "Na 67%, Np 29%"}, {"frequency_cm-1": 189, "symmetry": "B1u (∥ c)", "relative_intensity": 0, "raman_active": false, "kinetic_energy": "Na 92%"}, {"frequency_cm-1": 192, "symmetry": "B3u (∥ a)", "relative_intensity": 0, "raman_active": false, "kinetic_energy": "Na 83%"}, {"frequency_cm-1": 204, "symmetry": "Au", "relative_intensity": null, "raman_active": false, "kinetic_energy": "Na 96%"}, {"frequency_cm-1": 207, "symmetry": "B2u (∥ b)", "relative_intensity": 3, "raman_active": false, "kinetic_energy": "Na 79%, O 21%"}, {"frequency_cm-1": 212, "symmetry": "B3u (∥ a)", "relative_intensity": 0, "raman_active": false, "kinetic_energy": "Na 54%, O 44%"}, {"frequency_cm-1": 214, "symmetry": "B1g", "relative_intensity": null, "raman_active": true, "kinetic_energy": "Na 83%, O 17%"}, {"frequency_cm-1": 220, "symmetry": "B2g", "relative_intensity": null, "raman_active": true, "kinetic_energy": "Na 97%"}, {"frequency_cm-1": 226, "symmetry": "B1u (∥ c)", "relative_intensity": 0, "raman_active": false, "kinetic_energy": "Na 90%"}, {"frequency_cm-1": 232, "symmetry": "Ag", "relative_intensity": null, "raman_active": true, "kinetic_energy": "Na 87%"}, {"frequency_cm-1": 238, "symmetry": "B3u (∥ a)", "relative_intensity": 2, "raman_active": false, "kinetic_energy": "O 55%, Na 45%"}, {"frequency_cm-1": 239, "symmetry": "B3g", "relative_intensity": null, "raman_active": true, "kinetic_energy": "Na 72%, O 27%"}, {"frequency_cm-1": 239, "symmetry": "B2u (∥ b)", "relative_intensity": 0, "raman_active": false, "kinetic_energy": "Na 76%, O 23%"}, {"frequency_cm-1": 261, "symmetry": "B3u (∥ a)", "relative_intensity": 4, "raman_active": false, "kinetic_energy": "Na 90%"}, {"frequency_cm-1": 262, "symmetry": "Au", "relative_intensity": null, "raman_active": false, "kinetic_energy": "O 96%"}, {"frequency_cm-1": 263, "symmetry": "B2u (∥ b)", "relative_intensity": 0, "raman_active": false, "kinetic_energy": "O 63%, Na 36%"}, {"frequency_cm-1": 267, "symmetry": "B2g", "relative_intensity": null, "raman_active": true, "kinetic_energy": "Na 89%"}, {"frequency_cm-1": 272, "symmetry": "B1g", "relative_intensity": null, "raman_active": true, "kinetic_energy": "O 83%, Na 17%"}, {"frequency_cm-1": 274, "symmetry": "B1u (∥ c)", "relative_intensity": 59, "raman_active": false, "kinetic_energy": "O 89%"}, {"frequency_cm-1": 274, "symmetry": "B2u (∥ b)", "relative_intensity": 7, "raman_active": false, "kinetic_energy": "Na 88%"}, {"frequency_cm-1": 289, "symmetry": "B2g", "relative_intensity": null, "raman_active": true, "kinetic_energy": "O 93%"}, {"frequency_cm-1": 296, "symmetry": "B3g", "relative_intensity": null, "raman_active": true, "kinetic_energy": "O 75%, Na 24%"}, {"frequency_cm-1": 316, "symmetry": "B3u (∥ a)", "relative_intensity": 41, "raman_active": false, "kinetic_energy": "O 82%, Na 15%"}, {"frequency_cm-1": 317, "symmetry": "B1u (∥ c)", "relative_intensity": 59, "raman_active": false, "kinetic_energy": "O 83%"}, {"frequency_cm-1": 319, "symmetry": "B2g", "relative_intensity": null, "raman_active": true, "kinetic_energy": "O 96%", "motion": "stretches Np–O"}, {"frequency_cm-1": 326, "symmetry": "B3u (∥ a)", "relative_intensity": 53, "raman_active": false, "kinetic_energy": "O 96%", "motion": "stretches Np–O"}, {"frequency_cm-1": 340, "symmetry": "B1u (∥ c)", "relative_intensity": 33, "raman_active": false, "kinetic_energy": "O 97%", "motion": "stretches Np–O"}, {"frequency_cm-1": 345, "symmetry": "B2u (∥ b)", "relative_intensity": 15, "raman_active": false, "kinetic_energy": "O 89%"}, {"frequency_cm-1": 354, "symmetry": "B3u (∥ a)", "relative_intensity": 19, "raman_active": false, "kinetic_energy": "O 88%", "motion": "stretches Np–O"}, {"frequency_cm-1": 359, "symmetry": "B2u (∥ b)", "relative_intensity": 3, "raman_active": false, "kinetic_energy": "O 94%"}, {"frequency_cm-1": 363, "symmetry": "Ag", "relative_intensity": null, "raman_active": true, "kinetic_energy": "O 94%"}, {"frequency_cm-1": 374, "symmetry": "Au", "relative_intensity": null, "raman_active": false, "kinetic_energy": "O 100%"}, {"frequency_cm-1": 380, "symmetry": "B1g", "relative_intensity": null, "raman_active": true, "kinetic_energy": "O 100%"}, {"frequency_cm-1": 412, "symmetry": "Ag", "relative_intensity": null, "raman_active": true, "kinetic_energy": "O 95%", "motion": "stretches Np–O"}, {"frequency_cm-1": 470, "symmetry": "B1u (∥ c)", "relative_intensity": 2, "raman_active": false, "kinetic_energy": "O 92%", "motion": "stretches Np–O"}, {"frequency_cm-1": 587, "symmetry": "B3g", "relative_intensity": null, "raman_active": true, "kinetic_energy": "O 87%", "motion": "stretches Np–O"}, {"frequency_cm-1": 587, "symmetry": "B2u (∥ b)", "relative_intensity": 100, "raman_active": false, "kinetic_energy": "O 87%", "motion": "stretches Np–O"}, {"frequency_cm-1": 617, "symmetry": "Ag", "relative_intensity": null, "raman_active": true, "kinetic_energy": "O 100%", "motion": "stretches Np–O"}, {"frequency_cm-1": 620, "symmetry": "B1u (∥ c)", "relative_intensity": 9, "raman_active": false, "kinetic_energy": "O 100%", "motion": "stretches Np–O"}]}, "ground_state": {"method": "r²SCAN", "program": "dft", "energy_above_hull_meV_per_atom": 0, "magnetic_order": "antiferromagnetic"}, "notes_on_the_results": {"notes": ["The Born charges, as means over directions and each element's atoms, are 1.06 for Na, 4.66 for Np and −1.96 for O. A line's dipole needn't follow from the mean Born charges, since their principal values run from 0.63 to 1.43 for Na and from −5.37 to −0.95 for O.", "The polar mode at 39 cm⁻¹ is so soft that it would need more k-points than we allow.", "The remaining notes are on the crystal's structure and ground state.", "In its magnetic order, a distortion strains the crystal by up to 0.4%, which is averaged out in the structure that is given.", "The ground state's band edges weren't searched for again with spin–orbit coupling, so its gap with that may be too wide."]}, "run_times": {"this_property": ["r²SCAN finite-difference Γ-point phonons with their ground state (32 atoms, 64 k-points, spin-polarised): 5.5 h on 16 vCPUs (AMD EPYC).", "r²SCAN single point with Berry-phase polarisation, 49 runs (32 atoms, 140 k-points, spin-polarised): 8.7 to 18 min each on 16 vCPUs (AMD EPYC), summing to 12 h.", "HSE06 single point (32 atoms, 24 k-points, spin-polarised): 70 min on 16 vCPUs (AMD EPYC).", "HSE06 DFPT permittivity and Born charges with their ground state (32 atoms, 24 k-points, spin-polarised): 70 min on 32 vCPUs (AMD EPYC).", "r²SCAN finite-difference Γ-point phonons with their ground state, unfinished (32 atoms, 216 k-points, spin-polarised): 20 h on 16 vCPUs (AMD EPYC).", "Together these used 656 vCPU-hours."]}}